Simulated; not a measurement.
{"formula": "Ba3Zn6Si4TeO20", "space_group": "C2/m", "property": "quasiparticle band gap", "method": {"name": "G₀W₀ from r²SCAN with the DFT code's correction for the incomplete basis and the self-energy's off-diagonal terms, without phonons or spin–orbit coupling, but for the values that name the coupling", "program": "The DFT code, with the basis correction and the off-diagonal terms from", "known_error": "In our tests on 8 compounds of Zn, G₀W₀ from r²SCAN with the basis correction and the self-energy's diagonal alone missed 4 measured band gaps by 0.3 eV on average (by 11% in the median) and by 0.6 at worst, and was too wide in 3 and too narrow in 1. It lay from 0.13 eV below to 1.20 eV above the 4 measured optical gaps, which excitons can lower, and differed from them by 18% in the median. Spin–orbit coupling was included in those tests. This record also has the off-diagonal terms, which usually narrow the gaps of Zn's oxides. With them and with spin–orbit coupling, in 3 compounds of Zn, G₀W₀ from r²SCAN missed 3 measured band gaps by 0.2 eV on average (by 9% in the median) and by 0.3 at worst, and was too wide in 2 and too narrow in 1."}, "notes": ["For the gap with spin–orbit coupling, each band edge is moved as the coupling moves it in r²SCAN.", "Excitons absorb light below this gap: by some tens of meV in a covalent semiconductor, by up to several tenths of an eV in an oxide, and by 1 to 4 eV where molecular ions or separate groups, such as NO₂⁻ or VO₄³⁻, hold them.", "Coordinates of k are in the reciprocal axes of the conventional cell."], "values": {"band_gap_eV": 5.68, "gap_type": "indirect", "valence_top_at": "zone-boundary point k = (0, 0, 0.5)", "conduction_bottom_at": "Γ", "least_direct_gap_eV": 5.8, "least_direct_gap_at": "Γ", "numerical_error_eV": 0.25, "quasiparticle_weight_at_valence_top": 0.79, "quasiparticle_weight_at_conduction_bottom": 0.85, "gap_between_the_same_states_in_r²SCAN_eV": 3.47, "gap_between_the_same_states_with_bare_exchange_eV": 13.7, "band_gap_with_spin_orbit_eV": 5.68, "least_direct_gap_with_spin_orbit_eV": 5.8}, "measured": ["Measured on Ba3Zn6(TeO6)(Si2O7)2 (monoclinic): band gap 4.4 eV."], "structure": {"cell": {"a": 15.968, "b": 11.499, "c": 5.139, "beta": 107.24}, "sites": [["Ba", "2a", 0, 0, 0], ["Ba", "4i", 0.2873, 0, 0.2514], ["Zn", "4h", 0, 0.3444, 0.5], ["Zn", "8j", 0.1435, 0.2798, 0.1717], ["Si", "8j", 0.1498, 0.131, 0.6575], ["Te", "2b", 0, 0.5, 0], ["O", "4i", 0.1101, 0, 0.5346], ["O", "4i", 0.4298, 0, 0.633], ["O", "8j", 0.0707, 0.3818, 0.8931], ["O", "8j", 0.09, 0.2258, 0.4488], ["O", "8j", 0.141, 0.1362, 0.9639], ["O", "8j", 0.2493, 0.3657, 0.3406]], "relaxed_in": "r²SCAN", "starting_structure": "a calculated one from the Materials Project"}, "ground_state": {"method": "r²SCAN", "program": "dft", "energy_above_hull_meV_per_atom": 0, "band_gap_eV": 3.47, "band_gap_with_spin_orbit_eV": 3.47, "magnetic_order": "none"}, "notes_on_the_results": {"notes": ["On 18 k-points, with the screening and the empty bands cut off at 100 eV, G₀W₀'s gap is an unconverged 5.36 eV between the two states that form the edges with the basis correction, but before the bands mix. Extrapolating the mesh, from 9 and 18 points, changes that by −0.01 eV. The DFT code's own correction for the incomplete basis, taken from two further runs on that finer mesh, one without it and one with it and with the program's own choice of bands and screening cutoff, changes it by +0.46 eV. The self-energy's off-diagonal terms, which let the bands mix, are from one more run on that mesh, and change the gap by −0.13 eV. The numerical error is about ±0.25 eV, mostly from the basis. The basis's share of that error isn't measured for this crystal, but is taken as 40% of the correction, and at least 0.25 eV. That of the mixing isn't estimated, and is left out.", "Where r²SCAN mixes Zn's filled 3d levels into the valence top, the off-diagonal terms can undo part of that and raise the top, though no second code has checked by how much.", "The weights Z, the gaps between the same states and any remark on the bands' order are for the states before they mix.", "The compact d levels of Zn converge very slowly with the basis in GW, so where they form a band edge, the gap rests on the DFT code's correction for that basis, and may be off by a few tenths of an eV. Its accuracy isn't established for Zn, where the error may be larger.", "Spin–orbit coupling changes r²SCAN's gap by under 0.02 eV.", "The quasiparticle equation is linearised, but for the off-diagonal terms' effect, which is the difference between its roots with and without them. The weights Z are from the runs without the basis correction.", "The DFT code gives the quasiparticle levels and their correction for the basis, and our own scripts extrapolate them in k-points and interpolate them onto a denser mesh of k-points."]}, "run_times": {"this_property": ["G₀W₀@r²SCAN quasiparticle energies with their ground state (34 atoms, 9 k-points, 1,150 bands, 100 eV screening cutoff): 16 s on 16 vCPUs (AMD EPYC).", "G₀W₀@r²SCAN quasiparticle energies with their ground state (34 atoms, 18 k-points, 1,150 bands, 100 eV screening cutoff): 33 s on 60 vCPUs (Intel Xeon).", "r²SCAN single point with band energies (34 atoms, 24 k-points, bands at 8 k-points): 20 s on 4 vCPUs (AMD EPYC 9R45).", "G₀W₀@r²SCAN quasiparticle energies without the basis correction, with their ground state (34 atoms, 18 k-points, 1,150 bands, 100 eV screening cutoff): 3.1 min on 4 vCPUs (Intel Xeon).", "G₀W₀@r²SCAN quasiparticle energies with the basis correction, with their ground state (34 atoms, 18 k-points, 704 bands, 100 eV screening cutoff): 2.9 min on 4 vCPUs (Intel Xeon).", "G₀W₀@r²SCAN quasiparticle energies with the basis correction and off-diagonal terms, with their ground state (34 atoms, 18 k-points, 704 bands, 100 eV screening cutoff): 3.6 min on 4 vCPUs (Intel Xeon).", "r²SCAN+SOC single point with band energies (34 atoms, 24 k-points, with a search for the band edges over many further k-points): 39 s on 16 vCPUs (AMD EPYC).", "Together these used 88 vCPU-minutes."]}}